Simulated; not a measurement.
{"formula": "Pd2AuSn2", "space_group": "P-3m1", "property": "Bader charges", "method": {"name": "r²SCAN, with Bader's analysis of the density", "program": "our DFT code", "known_error": "In our tests on over 100 crystals, our DFT code's and VASP's mean charges of an element differed by 0.01 e in the median, and by about 0.3 e at most, in perchlorates, where our DFT code's match a calculation with all the electrons."}, "notes": ["A Bader charge is not an oxidation state: in a salt it's usually smaller, and in an alloy it also counts how the atoms share the space.", "Our own script averages the atoms' charges, and gives any maximum of the density on a bond between two like atoms of a non-metal or metalloid to those atoms.", "Electrons between the atoms, as in an electride, count as an atom's unless the density has a maximum there.", "The values leave out spin–orbit coupling."], "values": {"mean_charges_e": {"Pd": -0.47, "Au": -0.36, "Sn": 0.65}, "mean_basin_volumes_Å3": {"Pd": 18.3, "Au": 21.5, "Sn": 20.3}}, "structure": {"cell": {"a": 4.56, "c": 5.489}, "sites": [["Pd", "2d", "1/3", "2/3", 0.1808], ["Au", "1a", 0, 0, 0], ["Sn", "2d", "1/3", "2/3", 0.6763]], "relaxed_in": "r²SCAN", "starting_structure": "a calculated one from the Alexandria database"}, "ground_state": {"method": "r²SCAN", "program": "our DFT code", "energy_above_hull_meV_per_atom": 35, "magnetic_order": "none"}, "notes_on_the_results": {"notes": ["The remaining notes are on the crystal's structure and ground state.", "The crystal's relaxation began in space group P-1 with 10 atoms in the primitive cell, and ended within 0.03 Å of the higher symmetry of space group P-3m1."]}, "run_times": {"this_property": ["Our DFT code, r²SCAN single point with Bader charges (5 atoms, 972 k-points): 15 s on 4 vCPUs (Intel Xeon)."]}}